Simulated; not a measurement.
{"formula": "PaFe4P12", "space_group": "Im-3", "property": "magnetic ground state among collinear orders", "method": {"name": "r²SCAN", "program": "dft", "known_error": "On compounds of Ce, Yb and the actinides in our tests, it told rightly whether a magnet has a net moment or is an antiferromagnet in 29 of 41, and gave moments to 30 of 43 that have no magnetic order. Its competing phases and elements may have used any of our builds. Put on one zero, their energies agreed within 0.13 meV per atom in nine of ten, but about one magnetic run in fifty ended in another state."}, "notes": ["The moments are spins alone, and a site's is that within a sphere whose radius is about 0.4 of its atom's shortest bond.", "The values with spin–orbit coupling rest on a further run, with no atom moved and the spins started along c. All the others leave it out.", "Few compounds of Pa have been made, so a missing competing phase is likelier than usual.", "A partly filled 5f shell has several states in r²SCAN, and a calculation can end in one that is up to 0.1 eV per atom above the lowest, with another gap and another ranking of the magnetic orders.", "The moments on protactinium are the spins alone, without the orbital moment, which opposes the spin and is usually as large or larger. The real moments on protactinium, and their order, may be quite different, or they may vanish.", "The ground state's two gaps alone don't show whether spin–orbit coupling has inverted the bands."], "caution": "Some of these results are doubtful; see the notes after them.", "values": {"magnetic_order": "ferromagnetic", "kind_of_order_is_decided_in_this_method": false, "net_moment_μB_per_formula_unit": 1.0, "magnetisation_T": 0.05, "site_moments_μB": {"Pa": 0.77}, "with_spin_orbit": {"sizes_of_spin_moments_μB": {"Pa": 0.71}, "net_spin_moment_μB_per_formula_unit": 0.95}, "without_it_on_the_same_k_points": {"sizes_of_spin_moments_μB": {"Pa": 0.77}, "net_spin_moment_μB_per_formula_unit": 1.0}, "list_of_orders_from_another_structure_or_filling": [{"order": "spins opposed in half of the Pa–Pa pairs at 6.72 Å", "energy_meV_per_magnetic_atom": -74}, {"order": "parallel spins", "energy_meV_per_magnetic_atom": 0}, {"order": "spins opposed in all of the Pa–Pa pairs at 6.72 Å", "energy_meV_per_magnetic_atom": 10.1}, {"order": "no moments", "energy_meV_per_magnetic_atom": 124}]}, "structure": {"cell": {"a": 7.755}, "sites": [["Pa", "2a", 0, 0, 0], ["Fe", "8c", 0.25, 0.25, 0.25], ["P", "24g", 0, 0.1511, 0.3501]], "relaxed_in": "r²SCAN", "starting_structure": "a calculated one from the Alexandria database"}, "ground_state": {"method": "r²SCAN", "program": "dft", "energy_above_hull_meV_per_atom": 0}, "notes_on_the_results": {"notes": ["Opposed spins lay about as low or lower in the rougher runs, and that order may not have been relaxed in the structure by which parallel spins then gained, so the kind of order isn't decided.", "By their coarse meshes of k-points, the list's energies can be several meV off.", "This is the lowest state found from nine collinear starts. The list's distances and energies, per Pa, are from rougher runs with fewer k-points, on the structure to which parallel spins first relaxed. With the two compared states relaxed and with the full k-points, the best other state lies 5.6 meV per Pa higher.", "Parallel spins gain 89 meV per Pa by a distortion that changes the crystal's symmetry, to which an opposed order led, and the comparison allows for that. Much of that gain may come from another filling of the f orbitals, and not from the atoms' moves.", "A distortion to a lower symmetry shifts atoms by up to 0.01 Å, which is averaged out in the structure that is given.", "The list is from before parallel spins gained 89 meV per Pa, so its differences hold much of that gain, and aren't couplings of the spins.", "In r²SCAN, a gap as narrow as this crystal's is often half the real one, or less."]}}